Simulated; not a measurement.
{"formula": "CaMg2Au2In2", "space_group": "R-3m", "property": "electric field gradients and quadrupole couplings", "method": {"name": "r²SCAN", "program": "dft", "known_error": "These runs use's own PAW data, which differ from the ground state's."}, "notes": ["The gradients are for atoms at rest. Vzz is the tensor's principal value of largest size. A coupling is the size of eQVzz/h, for the isotope's tabulated quadrupole moment Q (Stone, IAEA, INDC(NDS)-0833, 2021).", "Spin–orbit coupling is left out, which can move the gradients at and beside Au and In. In our tests it moved some heavy elements' by next to nothing, and Bi's in Bi₂Se₃ by over half."], "caution": "Some of these results are doubtful; see the notes after them.", "structure": {"cell": {"a": 4.713, "c": 24.775}, "sites": [["Ca", "3a", 0, 0, 0], ["Mg", "6c", 0, 0, 0.1345], ["Au", "6c", 0, 0, 0.2449], ["In", "6c", 0, 0, 0.4086]], "relaxed_in": "r²SCAN", "starting_structure": "a calculated one from the Alexandria database"}, "values": {"sites": {"Ca": {"Vzz_1e21_V_per_m2": 0.02}, "Mg": {"Vzz_1e21_V_per_m2": -0.31, "asymmetry": 0.0, "isotope": "25Mg", "quadrupole_coupling_size_MHz": 1.51, "highest_NQR_line_MHz": 0.453}, "Au": {"Vzz_1e21_V_per_m2": 18.7, "asymmetry": 0.0, "Vzz_axis": "along c (towards a neighbouring Mg)", "isotope": "197Au", "quadrupole_coupling_size_MHz": 247, "highest_NQR_line_MHz": 124}, "In": {"Vzz_1e21_V_per_m2": 23.8, "asymmetry": 0.0, "isotope": "115In", "quadrupole_coupling_size_MHz": 444, "highest_NQR_line_MHz": 74.0}}}, "ground_state": {"method": "r²SCAN", "program": "dft", "energy_above_hull_meV_per_atom": 73, "magnetic_order": "none"}, "notes_on_the_results": {"notes": ["By Löwdin's projections in the DFT code, Au's d orbitals hold 9.69 electrons, and dxy + dx²−y² − (dxz + dyz)/2 − dz² is −0.04, with z along the axis of Vzz. These counts move charge from anions to cations, so they compare only between sites with like neighbours, and to about 0.03 electron. A positive imbalance makes Vzz more positive, but uneven p orbitals, which aren't counted, often outweigh it.", "The gradient at Au is less sure than the known error says. Those of linear gold(I) were 11 to 38% too small, and those of square-planar gold(III) up to 1.9 mm/s off, most of all where the measured one is near zero.", "At Ca, Mg and In, a coarser mesh of k-points may change the gradient by up to a quarter, or by 0.04 × 10²¹ V/m² where it is small.", "At Ca the asymmetry comes out as 0.00, and 43Ca's coupling and highest NQR line as 0.02 and 0.004 MHz. Only Vzz is given as a value, and it shows only that the gradient is near zero, since in a metal so small a one may be mostly the k-mesh's noise."]}, "run_times": {"this_property": ["r²SCAN single point with electric field gradients (7 atoms, 2,916 k-points): 35 s on 4 vCPUs (Intel Xeon).", "r²SCAN single point with electric field gradients on a coarser k-mesh as a check (7 atoms, 1,323 k-points): 44 s on 4 vCPUs (Intel Xeon).", "r²SCAN single point (7 atoms, 578 k-points): 15 s on 4 vCPUs (AMD EPYC).", "Together these used 6.3 vCPU-minutes."]}}